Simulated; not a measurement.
{"series": "The Σ3 (11-1)/(-1-15)[1-10] asymmetric tilt boundary in bcc crystals", "what_changes": "the crystal", "about": "These values are gathered from the members' own records, and the series may have further members that aren't given here. A pair of members is compared in the methods that have both. The methods disagree on it if two put it in opposite orders, each by more than any stated margin, and it's otherwise too close to tell if one is within that margin. Signs are counted likewise. A percentage is null where the mean size is within the margin. Agreement between methods doesn't show that they're right.", "quantities": [{"quantity": "the boundary's energy, in J/m²", "methods_and_checks": ["DFT at 0 K in the DFT code, on the lowest form that a search with potentials found, but for any that was set aside. r²SCAN relaxed it, and PBEsol and RPBE are single points, scaled to their own bulk volumes. The parted faces keep the boundary's repeat, with no larger reconstruction, and may keep part of the boundary. This sort missed its lab check, of clean boundaries in metals. The median of three of our higher-energy boundaries stood for a polycrystal. The energies were measured hot, and ours are at 0 K. Works of separation are unchecked."], "members": [{"member": "Mo", "r²SCAN": 1.083, "PBEsol": 1.026, "RPBE": 0.951}, {"member": "Nb", "note": "With all its atoms free, the cleaved cell's thin grains or its second boundary changed, and r²SCAN's work of separation was 4.59 J/m². So the half of it around that boundary was held, which can leave the work a few per cent high.", "r²SCAN": 0.498, "PBEsol": 0.554, "RPBE": 0.493}, {"member": "Ta", "r²SCAN": 0.59, "PBEsol": 0.628, "RPBE": 0.563}, {"member": "W", "r²SCAN": 1.416, "PBEsol": 1.319, "RPBE": 1.235}], "agreement": {"margin": 0.02, "all methods": {"on_each_member's_sign": {"agree": 4, "disagree": 0}, "on_each_pair's_order": {"agree": 6, "disagree": 0}}, "PBEsol against r²SCAN": {"on_each_member's_sign": {"agree": 4, "disagree": 0}, "on_each_pair's_order": {"agree": 6, "disagree": 0}, "mean_difference": -0.015, "mean_absolute_difference_as_percent_of_the_mean_size": 6.9, "mean_absolute_difference_in_changes_between_members_as_percent_of_their_mean_size": 17.1}, "RPBE against r²SCAN": {"on_each_member's_sign": {"agree": 4, "disagree": 0}, "on_each_pair's_order": {"agree": 6, "disagree": 0}, "mean_difference": -0.0862, "mean_absolute_difference_as_percent_of_the_mean_size": 9.6, "mean_absolute_difference_in_changes_between_members_as_percent_of_their_mean_size": 19.5}}}, {"quantity": "the work of separation, in J/m²", "methods_and_checks": ["DFT at 0 K in the DFT code, on the lowest form that a search with potentials found, but for any that was set aside. r²SCAN relaxed it, and PBEsol and RPBE are single points, scaled to their own bulk volumes. The parted faces keep the boundary's repeat, with no larger reconstruction, and may keep part of the boundary. This sort missed its lab check, of clean boundaries in metals. The median of three of our higher-energy boundaries stood for a polycrystal. The energies were measured hot, and ours are at 0 K. Works of separation are unchecked."], "members": [{"member": "Mo", "r²SCAN": 5.52, "PBEsol": 5.83, "RPBE": 4.8}, {"member": "Nb", "note": "With all its atoms free, the cleaved cell's thin grains or its second boundary changed, and r²SCAN's work of separation was 4.59 J/m². So the half of it around that boundary was held, which can leave the work a few per cent high.", "r²SCAN": 4.59, "PBEsol": 4.81, "RPBE": 3.98}, {"member": "Ta", "r²SCAN": 5.24, "PBEsol": 5.35, "RPBE": 4.54}, {"member": "W", "r²SCAN": 6.51, "PBEsol": 6.7, "RPBE": 5.71}], "agreement": {"margin": 0.04, "all methods": {"on_each_member's_sign": {"agree": 4, "disagree": 0}, "on_each_pair's_order": {"agree": 6, "disagree": 0}}, "PBEsol against r²SCAN": {"on_each_member's_sign": {"agree": 4, "disagree": 0}, "on_each_pair's_order": {"agree": 6, "disagree": 0}, "mean_difference": 0.208, "mean_absolute_difference_as_percent_of_the_mean_size": 3.8, "mean_absolute_difference_in_changes_between_members_as_percent_of_their_mean_size": 10.4}, "RPBE against r²SCAN": {"on_each_member's_sign": {"agree": 4, "disagree": 0}, "on_each_pair's_order": {"agree": 6, "disagree": 0}, "mean_difference": -0.707, "mean_absolute_difference_as_percent_of_the_mean_size": 12.9, "mean_absolute_difference_in_changes_between_members_as_percent_of_their_mean_size": 9.8}}}, {"quantity": "the excess volume, in Å³/Å²", "methods_and_checks": ["DFT at 0 K in the DFT code, on the lowest form that a search with potentials found, but for any that was set aside. r²SCAN relaxed it, and PBEsol and RPBE are single points, scaled to their own bulk volumes. The parted faces keep the boundary's repeat, with no larger reconstruction, and may keep part of the boundary. This sort missed its lab check, of clean boundaries in metals. The median of three of our higher-energy boundaries stood for a polycrystal. The energies were measured hot, and ours are at 0 K. Works of separation are unchecked."], "members": [{"member": "Mo", "r²SCAN": 0.1}, {"member": "Nb", "note": "With all its atoms free, the cleaved cell's thin grains or its second boundary changed, and r²SCAN's work of separation was 4.59 J/m². So the half of it around that boundary was held, which can leave the work a few per cent high.", "r²SCAN": 0.06}, {"member": "Ta", "r²SCAN": 0.05}, {"member": "W", "r²SCAN": 0.14}]}]}